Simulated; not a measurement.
{"formula": "Hg2ZnS3", "space_group": "Cmc2_1", "property": "phonon spectrum", "method": {"name": "harmonic phonons by finite displacements in r²SCAN", "program": "The DFT code for the forces and phonopy 4.13 for the dynamical matrices, with our own scripts for the force constants, their interpolation and the sums", "known_error": "In our tests of r²SCAN on insulators without moments, the highest optical frequency at Γ, without any longitudinal shift, was typically 1.3% from the measured one (91 crystals) and the entropy at 298 K 1.2% (62), with nine in ten within about 6 and 4%, but one soft polar mode was 30% too low. Those tests had phonopy's usual interpolation, and not this one, which hasn't been tested against measurement. It's least sure for the softest sound waves, which it can make too stiff or too soft, and so for the displacements, above all in layers, chains or molecules."}, "notes": ["The force constants are from frozen waves at 6 distinct wavevectors, on a superlattice that is at least 13 Å across.", "The LO–TO splitting is from Born charges and ε∞ found by perturbation theory with r²SCAN.", "The optical frequencies at Γ are without the shift of the longitudinal modes.", "The sums over the modes are given whether or not the crystal survives to each temperature, and leave out anharmonicity and thermal expansion.", "An instability between the calculated wavevectors could be missed, as could a weak one to a uniform strain.", "The Debye temperature is that of a Debye spectrum with the same mean frequency, and can lie far from the usual one, which rests on the sound waves.", "Wavevectors q are in the reciprocal axes of the conventional cell.", "The values leave out spin–orbit coupling."], "caution": "The crystal's structure or ground state is in some doubt; see the notes after the results.", "structure": {"cell": {"a": 12.163, "b": 7.035, "c": 6.626}, "sites": [["Hg", "8b", 0.1621, 0.1712, 0], ["Zn", "4a", 0, 0.3397, 0.4985], ["S", "4a", 0, 0.3579, 0.8524], ["S", "8b", 0.1558, 0.1774, 0.3876]], "relaxed_in": "r²SCAN", "starting_structure": "a calculated one from the Alexandria database"}, "values": {"has_imaginary_modes": false, "highest_frequency_cm-1": 315, "optical_frequencies_at_gamma_cm-1": [27, 28, 34, 36, 45, 45, 50, 57, 59, 74, 109, 113, 126, 134, 155, 199, 211, 212, 219, 230, 250, 253, 258, 258, 265, 277, 282, 288, 300, 305, 309, 310, 312], "highest_longitudinal_frequency_at_gamma_cm-1": 315, "frequencies_at_zone_boundary_cm-1": {"q = (0, 0, 1/2)": [21, 21, 26, 26, 28, 28, 38, 38, 55, 55, 58, 58, 100, 100, 126, 126, 146, 146, 213, 213, 221, 221, 236, 236, 256, 256, 267, 267, 287, 287, 298, 298, 299, 299, 311, 311], "q = (1, 0, 0)": [24, 26, 29, 31, 33, 36, 40, 41, 44, 58, 60, 72, 79, 114, 116, 126, 143, 152, 205, 213, 236, 238, 240, 241, 247, 254, 265, 266, 275, 283, 297, 297, 303, 305, 310, 314], "q = (1/2, 1/2, 0)": [26, 28, 29, 30, 32, 33, 37, 46, 48, 52, 60, 75, 84, 105, 124, 128, 136, 151, 214, 219, 219, 224, 244, 249, 256, 258, 261, 264, 271, 290, 293, 299, 303, 307, 309, 312], "q = (1/2, 1/2, 1/2)": [26, 26, 28, 28, 30, 30, 41, 41, 52, 52, 65, 65, 106, 106, 131, 131, 147, 147, 225, 225, 235, 235, 240, 240, 254, 254, 258, 258, 280, 280, 295, 295, 299, 299, 310, 310], "q = (1, 0, 1/2)": [27, 27, 27, 27, 31, 31, 45, 45, 49, 49, 64, 64, 108, 108, 127, 127, 150, 150, 224, 224, 239, 239, 239, 239, 253, 253, 257, 257, 284, 284, 292, 292, 297, 297, 312, 312]}, "dispersion_cm-1": {"(ζ, 0, 0)": {"ζ = 0": [0, 0, 0, 27, 28, 34, 36, 45, 45, 51, 57, 59, 74, 109, 119, 126, 134, 155, 199, 212, 219, 230, 248, 253, 258, 258, 265, 268, 277, 282, 288, 300, 305, 310, 312, 315], "ζ = 1/2*": [20, 22, 30, 32, 33, 35, 41, 41, 43, 53, 57, 59, 76, 113, 118, 127, 139, 154, 201, 214, 230, 237, 243, 247, 249, 253, 266, 267, 276, 283, 290, 301, 304, 308, 311, 314], "ζ = 1": [24, 26, 29, 31, 33, 36, 40, 41, 44, 58, 60, 72, 79, 114, 116, 126, 143, 152, 205, 213, 236, 238, 240, 241, 247, 254, 265, 266, 275, 283, 297, 297, 303, 305, 310, 314]}, "(0, ζ, 0)": {"ζ = 0": [0, 0, 0, 27, 28, 34, 36, 45, 46, 50, 57, 60, 74, 113, 114, 126, 134, 156, 199, 211, 219, 230, 250, 253, 257, 258, 258, 265, 277, 288, 294, 301, 305, 309, 310, 313], "ζ = 1/2*": [23, 25, 29, 32, 32, 33, 37, 45, 46, 51, 60, 75, 83, 107, 124, 127, 136, 151, 214, 215, 220, 225, 245, 251, 254, 257, 261, 265, 270, 290, 295, 299, 303, 305, 309, 312], "ζ = 1": [24, 26, 29, 31, 33, 36, 40, 41, 44, 58, 60, 72, 79, 114, 116, 126, 143, 152, 205, 213, 236, 238, 240, 241, 247, 254, 265, 266, 275, 283, 297, 297, 303, 305, 310, 314]}, "(0, 0, ζ)": {"ζ = 0": [0, 0, 0, 27, 28, 34, 36, 45, 46, 50, 57, 59, 79, 109, 113, 126, 135, 155, 211, 212, 219, 229, 250, 253, 257, 258, 258, 265, 281, 282, 288, 300, 308, 309, 312, 314], "ζ = 1/4*": [17, 17, 25, 28, 29, 32, 40, 43, 50, 51, 57, 57, 80, 110, 119, 127, 139, 152, 212, 215, 217, 226, 240, 243, 256, 262, 264, 265, 283, 284, 291, 299, 305, 306, 311, 313], "ζ = 1/2": [21, 21, 26, 26, 28, 28, 38, 38, 55, 55, 58, 58, 100, 100, 126, 126, 146, 146, 213, 213, 221, 221, 236, 236, 256, 256, 267, 267, 287, 287, 298, 298, 299, 299, 311, 311]}}, "density_of_states": {"bin_width_cm-1": 20, "percent_of_modes": [0, 18, 11, 4, 2, 4, 6, 5, 0, 0, 4, 8, 11, 6, 10, 10]}, "mean_frequency_cm-1": 167, "mean_frequency_by_element_cm-1": {"Hg": 57, "Zn": 145, "S": 248}, "debye_temperature_of_the_mean_frequency_K": 320, "widest_gap_cm-1": 43, "branch_groups": [{"branches": 18, "range_cm-1": [0, 156], "kinetic_energy_percent": {"Hg": 64, "Zn": 26}}, {"branches": 18, "range_cm-1": [199, 315], "kinetic_energy_percent": {"S": 90}}], "zero_point_energy_meV_per_atom": 31.1, "vibrational_free_energy_meV_per_atom": {"50 K": 29, "100 K": 22, "200 K": -3, "298 K": -38, "600 K": -190, "1000 K": -451}, "vibrational_entropy_J_per_K_mol_atoms": {"50 K": 8.9, "100 K": 17.3, "200 K": 30.3, "298 K": 39.2, "600 K": 56.0, "1000 K": 68.6}, "isochoric_heat_capacity_J_per_K_mol_atoms": {"50 K": 9.4, "100 K": 15.5, "200 K": 21.4, "298 K": 23.2, "600 K": 24.5, "1000 K": 24.8}, "isochoric_specific_heat_at_298_K_J_per_g_K": 0.247, "mean_on_site_force_constant_N_per_m": {"Hg": 66, "Zn": 103, "S": 124}, "rms_displacement_along_one_axis_at_298_K_Å": {"Hg": 0.168, "Zn": 0.12, "S": 0.118}, "rms_displacement_along_one_axis_at_0_K_Å": {"Hg": 0.046, "Zn": 0.049, "S": 0.052}, "rms_displacement_by_axis_at_298_K_Å": {"Hg": {"a": 0.165, "b": 0.167, "c": 0.171}, "Zn": {"a": 0.121, "b": 0.119, "c": 0.119}, "S": {"a": 0.118, "b": 0.118, "c": 0.119}}}, "ground_state": {"method": "r²SCAN", "program": "dft", "energy_above_hull_meV_per_atom": 27, "magnetic_order": "none"}, "notes_on_the_results": {"notes": ["For the interpolation, each force constant, apart from the dipoles' part, which is summed by Ewald's method, is shared among its pair's periodic images, with weights that fall as the seventh power of their distance, and the shares are then adjusted to meet Born and Huang's conditions of rotational invariance and zero stress. That leaves the modes at the superlattice's own wavevectors as they were calculated.", "The zone's boundary is listed only where a wave doubles the cell. The softest mode there has 93% of its kinetic energy on Hg. Hg moves furthest.", "The dispersion's lines are in the reciprocal axes of the conventional cell, and run from Γ up to the wave that doubles the primitive cell. A point with * is interpolated, which is least sure for the lowest branches, and can make a real mode imaginary, or an imaginary one real. At ζ = 0 the longitudinal modes have their shift for that direction.", "The remaining notes are on the crystal's structure and ground state.", "Without spin–orbit coupling, a narrow gap in r²SCAN of a compound of Sb, Te, Hg or Tl can be too wide as well as too narrow."]}, "run_times": {"this_property": ["r²SCAN single point (12 atoms, 256 k-points): 56 s on 4 vCPUs (AMD EPYC).", "r²SCAN single point, 89 runs: from 21 s (12 atoms, 256 k-points) to 2.2 min (24 atoms, 128 k-points) on 16 vCPUs, summing to 72 min.", "r²SCAN DFPT permittivity and Born charges with their ground state (12 atoms, 126 k-points, further k-points of its own for the field's response): 79 s on 16 vCPUs (AMD EPYC).", "phonopy, phonon spectrum and thermal properties from given force constants (12 atoms): 3 s on 4 vCPUs (AMD EPYC).", "phonopy, phonon spectrum and thermal properties from given force constants (12 atoms): 12 s on 1 vCPU (Intel Xeon).", "phonopy, phonon density of states from given force constants (12 atoms): 3 s on 1 vCPU (Intel Xeon).", "phonopy, phonon dispersion from given force constants (12 atoms): 1 s on 1 vCPU (Intel Xeon).", "Together these used 20 vCPU-hours."]}}